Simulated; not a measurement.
{"material": "amorphous SiO₂/largely crystalline HfO₂ with an oxide layer of 75% Pa and 25% In", "family": "dipole layers between amorphous silica and largely crystalline hafnia", "design": {"dopant": "In", "codopant": "Pa", "share": 75}, "added_cations_1e14_per_cm2": {"In": 1.81, "Pa": 5.44}, "method": "Learned potentials made this structure. NEP89 quenched the two films, and PET-MAD relaxed them, and then, with every mass set to 25 u, melted the middle of the stack at 5000 K, held it at 3200 K for 4.5 ps, cooled it to 1400 K in 9 ps and then to 100 K, and relaxed it. r²SCAN at 500 eV (PAW, Γ point, dipole correction) then relaxed it for up to 12 steps, towards 0.12 eV/Å. Atoms tagged 0 stayed where the potentials put them, and those tagged 2 moved as one body. The undoped stacks' and crystalline oxides' values were calculated beforehand in the DFT code, with the same PAW files. A threshold shift is the vacuum step of a blank, which is the same stack with a layer of HfO₂, less this stack's.", "check_against_measurements": "This method missed its check: for six elements, differences between mean shifts were 0.32 V off, where 0.25 was allowed and predicting no change gives 0.44. That supports a large change's direction, and not its size. The other quantities are unchecked. No measured shift was compared for In. No measured shift was compared for Pa.", "limits": "There is no silicon channel, gate metal or fixed charge, and the layer was put at the interface by hand. The potentials have no explicit long-range electrostatics. PET-MAD's energies favour large dipoles more than r²SCAN's do, so it probably exaggerates differences between layers. The slab's free faces can set its gap. The melt's height is fixed by an assumed volume for each oxide, which the added thickness mostly repeats.", "note": "This is one small glass. Its step scatters from glass to glass by 0.6 to 1.2 V, depending on the layer, so only the mean of many is a prediction. A state's shares are as the DFT code divides it among the atoms, and another division would give other shares.", "zero_of_the_shifts": "The blank only adds HfO₂ to HfO₂, which should shift nothing, yet its vacuum step lies 0.26 ± 0.05 V from that of the stack with no layer, for an unknown cause. So the zero of these shifts is unsure by about that much, and those from the blank were mostly more negative than the measured ones. This layer's mean shift is negative from the blank and positive from the stack with no layer, so the calculation doesn't show which way it moves a threshold.", "threshold_shift_of_all_cells_V": {"mean": -0.176, "standard_error": 0.06, "cells": 127, "mean_from_the_stack_with_no_layer": 0.085}, "r2SCAN": {"vacuum_step_hafnia_less_silica_eV": -2.731, "slab_gap_eV": 2.645, "highest_filled_state_shares": {"O": 0.95, "Si": 0.02, "Hf": 0.01, "In": 0.01, "Pa": 0.01}, "lowest_empty_state_shares": {"O": 0.14, "Si": 0.0, "Hf": 0.02, "In": 0.0, "Pa": 0.83}, "threshold_shift_V": 0.825, "largest_force_left_eV_per_angstrom": 0.106, "dopants": {"In": {"effective_coordination_number": 4.23, "oxygen_bond_angstrom": 2.127, "share_of_its_oxygens_on_Si": 0.3, "share_of_its_oxygens_on_Hf": 0.4}, "Pa": {"effective_coordination_number": 5.56, "oxygen_bond_angstrom": 2.193, "share_of_its_oxygens_on_Si": 0.41, "share_of_its_oxygens_on_Hf": 0.59}}, "Si_O_Si_bridges": 42, "oxygens_on_one_Si": 14, "O_O_bonds": 0}, "structure_from_the_learned_potentials": {"cell_angstrom": [10.5, 10.5, 30.0], "elements": "O O O O O Si O Si O O O O Si O Si O Si O Si O O O O Si O Si Si Si O Si O O O Si O Si Si O Si Si O O Si O O Si O Si O O O O O O O Si Si O O O O Si O O O O O O Si O O Si O Hf O O O O Hf Hf O O Hf O O Hf O O Hf O Hf O O O O O Hf O Hf O O O O O O O Hf O O O Hf Hf Hf O O Hf O Hf Hf O O O Hf Hf Hf O O O O O O Hf Hf Hf O O Hf O O O O O O Hf O O In O O Pa Pa O In O O O O Pa Pa O O Pa Pa O O O O O O O", "tags": "00010111010101100110000000010110111000000010110111001100010111111011110112222121121122112121222212112222122121122112121222111122211211121111121211111111111111111111111111", "positions_angstrom": [[1.98, 3.914, 8.172], [7.871, 2.614, 8.29], [5.545, 5.747, 6.794], [5.299, 8.044, 10.667], [4.013, 0.08, 6.213], [2.286, 0.365, 12.492], [3.219, 3.857, 10.722], [8.761, 5.047, 11.862], [9.98, 6.447, 5.412], [4.983, 2.448, 12.875], [4.756, 4.007, 8.561], [3.892, 0.228, 12.304], [0.583, 4.335, 8.901], [7.281, 9.658, 9.899], [3.76, 7.892, 11.157], [0.914, 9.46, 9.151], [7.845, 2.907, 6.675], [0.944, 5.032, 10.315], [2.178, 10.283, 9.716], [8.814, 4.104, 6.153], [8.344, 1.584, 5.839], [6.611, 7.559, 8.471], [1.002, 4.284, 5.758], [5.262, 9.753, 6.83], [1.362, 9.98, 6.637], [8.335, 0.04, 6.361], [10.143, 5.045, 6.252], [5.028, 1.243, 11.779], [5.351, 8.254, 6.206], [3.422, 3.154, 17.012], [8.818, 9.767, 12.14], [2.798, 0.661, 8.465], [9.705, 3.967, 12.656], [7.842, 0.059, 11.157], [10.49, 0.085, 18.927], [9.176, 7.733, 6.05], [5.084, 4.227, 6.992], [10.095, 8.07, 7.347], [2.203, 3.553, 6.584], [0.196, 9.522, 7.702], [6.27, 3.27, 6.424], [4.989, 9.603, 8.417], [2.432, 8.029, 13.88], [9.394, 0.018, 7.617], [8.5, 1.472, 10.58], [4.632, 3.442, 10.076], [2.123, 1.965, 6.279], [2.287, 5.066, 11.25], [6.444, 0.481, 11.924], [5.834, 3.994, 11.004], [6.756, 10.362, 6.701], [8.835, 9.25, 5.432], [3.066, 6.461, 10.889], [3.733, 8.033, 12.789], [10.26, 2.956, 9.074], [2.582, 0.539, 6.866], [6.294, 7.138, 6.923], [3.039, 9.071, 10.337], [7.734, 7.048, 6.242], [9.87, 4.309, 15.365], [8.502, 4.233, 10.425], [6.122, 3.904, 12.627], [9.347, 6.538, 11.896], [1.972, 4.852, 12.833], [1.744, 0.702, 10.989], [10.331, 5.324, 7.855], [4.747, 1.807, 10.273], [7.217, 2.839, 13.36], [8.744, 2.802, 9.663], [4.186, 0.39, 15.247], [3.7, 4.014, 6.175], [6.038, 8.756, 9.401], [2.045, 2.291, 16.928], [1.79, 7.484, 23.06], [5.288, 0.8, 24.588], [0.04, 1.114, 22.762], [5.287, 3.608, 24.526], [1.746, 2.818, 20.753], [8.791, 2.233, 23.055], [5.428, 1.463, 18.682], [0.954, 7.229, 13.863], [1.788, 0.801, 24.583], [3.751, 4.03, 20.489], [8.505, 4.962, 20.231], [5.291, 8.861, 24.534], [5.291, 7.485, 23.065], [2.007, 10.304, 17.248], [6.724, 0.306, 19.703], [3.541, 10.149, 24.16], [3.261, 8.188, 18.48], [0.042, 10.151, 24.158], [8.64, 6.116, 17.348], [3.539, 1.115, 22.768], [8.79, 6.048, 24.586], [5.285, 6.047, 24.588], [7.044, 8.893, 22.583], [10.345, 3.795, 20.412], [0.04, 6.367, 22.766], [8.687, 1.109, 19.203], [7.6, 8.158, 18.668], [1.788, 6.047, 24.581], [3.539, 6.368, 22.765], [1.786, 3.608, 24.521], [7.039, 6.368, 22.773], [7.146, 10.369, 14.813], [3.533, 3.637, 22.571], [0.037, 4.897, 24.15], [5.056, 4.815, 13.504], [0.039, 8.888, 22.58], [8.734, 2.465, 20.95], [9.04, 6.628, 19.153], [3.536, 4.898, 24.152], [5.288, 2.233, 23.059], [5.287, 8.241, 20.839], [8.869, 10.226, 20.719], [7.041, 10.151, 24.164], [3.867, 0.195, 19.156], [1.788, 2.232, 23.052], [7.162, 8.995, 20.433], [1.793, 8.859, 24.529], [8.788, 3.609, 24.524], [0.035, 3.639, 22.567], [1.766, 6.722, 18.62], [3.957, 9.467, 16.83], [0.106, 9.178, 20.472], [5.7, 0.028, 17.241], [7.038, 3.642, 22.573], [7.04, 1.118, 22.774], [8.791, 8.86, 24.537], [1.824, 10.338, 20.645], [8.819, 7.705, 20.967], [7.038, 4.898, 24.157], [6.946, 3.744, 20.501], [3.449, 8.987, 20.37], [7.14, 2.709, 18.742], [8.794, 0.802, 24.585], [9.072, 2.912, 14.173], [1.841, 7.766, 20.853], [0.306, 5.466, 19.46], [0.077, 7.948, 18.868], [10.242, 2.568, 18.854], [3.548, 8.891, 22.578], [2.93, 5.444, 19.51], [8.791, 7.487, 23.066], [2.577, 8.895, 15.298], [1.837, 1.342, 13.689], [8.011, 4.428, 16.597], [4.916, 2.508, 16.786], [8.388, 0.129, 17.41], [5.536, 6.549, 14.562], [1.74, 1.251, 18.886], [5.327, 8.156, 16.084], [9.32, 8.074, 13.261], [5.249, 2.409, 20.812], [7.631, 2.596, 15.815], [7.586, 7.63, 14.618], [9.924, 1.282, 14.848], [0.949, 0.034, 15.244], [5.87, 1.483, 15.023], [3.657, 2.952, 18.709], [9.833, 9.086, 15.232], [1.502, 5.276, 14.902], [7.711, 9.031, 16.344], [7.3, 5.165, 12.638], [3.222, 6.654, 14.665], [3.237, 4.403, 16.074], [6.253, 5.336, 15.949], [1.665, 9.439, 13.078], [1.308, 6.193, 16.756], [5.47, 5.016, 20.479]]}, "structure_after_r2SCAN": {"cell_angstrom": [10.5, 10.5, 30.0], "elements": "O O O O O Si O Si O O O O Si O Si O Si O Si O O O O Si O Si Si Si O Si O O O Si O Si Si O Si Si O O Si O O Si O Si O O O O O O O Si Si O O O O Si O O O O O O Si O O Si O Hf O O O O Hf Hf O O Hf O O Hf O O Hf O Hf O O O O O Hf O Hf O O O O O O O Hf O O O Hf Hf Hf O O Hf O Hf Hf O O O Hf Hf Hf O O O O O O Hf Hf Hf O O Hf O O O O O O Hf O O In O O Pa Pa O In O O O O Pa Pa O O Pa Pa O O O O O O O", "tags": "00010111010101100110000000010110111000000010110111001100010111111011110112222121121122112121222212112222122121122112121222111122211211121111121211111111111111111111111111", "positions_angstrom": [[1.98, 3.914, 8.172], [7.871, 2.614, 8.29], [5.545, 5.747, 6.794], [5.296, 8.075, 10.648], [4.013, 0.08, 6.213], [2.193, 0.611, 12.349], [3.242, 3.976, 10.771], [8.906, 5.193, 11.692], [9.98, 6.447, 5.412], [5.067, 2.622, 12.803], [4.756, 4.007, 8.561], [3.782, 0.5, 12.169], [0.583, 4.335, 8.901], [7.258, 9.715, 9.89], [3.752, 8.022, 11.118], [0.914, 9.46, 9.151], [7.845, 2.907, 6.675], [0.95, 5.067, 10.306], [2.13, 10.344, 9.685], [8.814, 4.104, 6.153], [8.344, 1.584, 5.839], [6.611, 7.559, 8.471], [1.002, 4.284, 5.758], [5.262, 9.753, 6.83], [1.362, 9.98, 6.637], [8.335, 0.04, 6.361], [10.143, 5.045, 6.252], [5.033, 1.384, 11.727], [5.351, 8.254, 6.206], [3.694, 3.959, 16.802], [8.796, 9.89, 12.109], [2.798, 0.661, 8.465], [9.89, 4.164, 12.507], [7.788, 0.147, 11.13], [10.712, 0.831, 18.507], [9.176, 7.733, 6.05], [5.084, 4.227, 6.992], [10.095, 8.07, 7.347], [2.203, 3.553, 6.584], [0.196, 9.522, 7.702], [6.27, 3.27, 6.424], [4.989, 9.603, 8.417], [2.388, 8.338, 13.765], [9.394, 0.018, 7.617], [8.443, 1.558, 10.588], [4.662, 3.612, 10.102], [2.123, 1.965, 6.279], [2.282, 5.185, 11.244], [6.378, 0.522, 11.918], [5.813, 4.309, 11.012], [6.756, 10.362, 6.701], [8.835, 9.25, 5.432], [3.031, 6.594, 10.894], [3.675, 8.346, 12.701], [10.26, 2.956, 9.074], [2.582, 0.539, 6.866], [6.294, 7.138, 6.923], [3.053, 9.203, 10.312], [7.734, 7.048, 6.242], [9.966, 4.76, 15.238], [8.525, 4.316, 10.337], [6.309, 4.118, 12.559], [9.426, 6.714, 11.695], [2.023, 5.052, 12.858], [1.615, 0.846, 10.861], [10.331, 5.324, 7.855], [4.874, 1.997, 10.245], [7.382, 2.9, 13.088], [8.741, 2.842, 9.635], [4.4, 0.665, 14.81], [3.7, 4.014, 6.175], [6.047, 8.774, 9.381], [2.168, 3.435, 16.671], [1.931, 8.276, 22.716], [5.429, 1.593, 24.244], [0.181, 1.907, 22.417], [5.428, 4.4, 24.182], [1.881, 3.544, 20.374], [8.932, 3.026, 22.711], [5.552, 2.109, 18.355], [0.939, 7.465, 13.792], [1.929, 1.594, 24.239], [3.959, 4.8, 20.177], [8.642, 5.639, 19.812], [5.432, 9.653, 24.19], [5.432, 8.277, 22.72], [2.272, 11.26, 16.805], [6.871, 1.021, 19.373], [3.682, 10.942, 23.815], [3.293, 8.978, 18.2], [0.183, 10.944, 23.813], [8.884, 6.811, 16.996], [3.68, 1.908, 22.424], [8.931, 6.841, 24.241], [5.426, 6.84, 24.243], [7.185, 9.685, 22.238], [10.476, 4.501, 20.077], [0.181, 7.16, 22.421], [8.838, 1.748, 18.74], [7.597, 8.682, 18.422], [1.929, 6.84, 24.237], [3.68, 7.16, 22.421], [1.927, 4.4, 24.176], [7.18, 7.161, 22.428], [7.263, 10.719, 14.706], [3.674, 4.43, 22.226], [0.178, 5.689, 23.806], [5.432, 4.846, 13.769], [0.18, 9.68, 22.235], [8.878, 3.189, 20.611], [9.174, 7.329, 18.832], [3.677, 5.69, 23.807], [5.43, 3.026, 22.714], [5.405, 9.014, 20.519], [9.029, 10.954, 20.296], [7.182, 10.943, 23.819], [3.964, 1.017, 18.959], [1.93, 3.025, 22.708], [7.291, 9.71, 20.106], [1.934, 9.651, 24.185], [8.93, 4.402, 24.18], [0.176, 4.431, 22.223], [1.889, 7.436, 18.374], [4.057, 10.047, 16.462], [0.26, 9.926, 20.102], [5.758, 0.594, 16.985], [7.179, 4.434, 22.228], [7.181, 1.911, 22.43], [8.932, 9.652, 24.193], [1.918, 11.114, 20.292], [8.972, 8.459, 20.63], [7.179, 5.691, 23.812], [7.108, 4.417, 20.152], [3.567, 9.789, 20.06], [7.331, 3.402, 18.343], [8.936, 1.594, 24.241], [9.138, 3.295, 14.077], [1.964, 8.532, 20.528], [0.466, 6.239, 19.295], [0.192, 8.686, 18.499], [10.376, 3.302, 18.479], [3.69, 9.684, 22.234], [3.107, 6.196, 19.221], [8.932, 8.28, 22.721], [2.512, 9.26, 15.191], [1.701, 1.592, 13.527], [8.209, 4.933, 16.599], [4.924, 2.963, 16.431], [8.5, 0.51, 17.195], [5.408, 6.663, 14.859], [1.889, 2.063, 18.514], [5.35, 8.549, 16.001], [9.222, 8.16, 13.131], [5.435, 3.142, 20.503], [7.666, 3.216, 15.575], [7.481, 7.837, 14.517], [9.994, 1.751, 14.941], [0.852, 0.298, 15.061], [6.017, 1.878, 14.773], [3.939, 3.689, 18.441], [9.763, 9.368, 15.041], [1.543, 5.606, 14.874], [7.744, 9.324, 16.137], [7.525, 5.282, 12.59], [3.194, 7.022, 14.528], [3.748, 5.334, 16.039], [6.357, 5.811, 16.356], [1.576, 9.7, 12.989], [1.399, 6.665, 16.62], [5.668, 5.739, 20.146]]}, "run_times": ["melt and quench of 2 cells with the learned potential PET-MAD, 64 runs (170 atoms): 4,447 to 6,312 s each on 4 vCPUs (AMD EPYC).", "r²SCAN relaxation, 128 runs (170 atoms): 335 to 3,341 s each on 16 vCPUs (AMD EPYC, Intel Xeon).", "HSE06 single point, 4 runs (170 atoms): 583 to 734 s each on 16 vCPUs (AMD EPYC)."]}